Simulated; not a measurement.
{"formula": "LiScSi2O6", "space_group": "C2/c", "property": "surface energy and band edges", "of": {"face": "(1 1 0)", "termination": "O, with Sc at 0.45 Å beneath it as cut"}, "method": {"name": "r²SCAN on a slab, with HSE06 for the band edges that are marked so", "program": "dft", "known_error": "In our tests on ten faces, ionisation energies were on average 0.4 eV off in HSE06 and 0.8 in r²SCAN, and up to 1.1 and 1.7 too low (MgO), and seven faces' affinities 0.3 and 0.4 eV off on average, and up to 0.9 and 1.2; the surface energy is untested."}, "notes": ["The band edges are the crystal's own, and leave out the face's states in the gap.", "The cut breaks 11.6 Sc–O (2.10 to 2.23 Å) and 5.8 Li–O (2.04 Å) bonds per nm², for the two new faces together.", "The slab is bare and stoichiometric. A learned potential (PET-OMat) chose its cut and starting positions, from which r²SCAN relaxed it, with its middle held. A reconstruction may have been missed.", "The remaining notes are on the crystal's structure and ground state.", "The gap in r²SCAN is typically 20 to 30% too narrow, by our tests."], "values": {"surface_energy_J_per_m2": 0.95, "ionisation_energy_eV": 7.92, "electron_affinity_eV": 2.28, "ionisation_energy_hse06_eV": 8.71, "electron_affinity_hse06_eV": 1.63, "gap_at_face_eV": 4.88, "filled_surface_states_above_valence_top_eV": 0.75, "tensile_surface_stress_averaged_over_directions_N_per_m": 1.5, "outer_atoms_move_out_from_slab_middle_A": {"O": 0.11}}, "structure": {"cell": {"a": 9.783, "b": 8.986, "c": 5.359, "beta": 110.36}, "sites": [["Li", "4e", 0, 0.2545, 0.25], ["Sc", "4e", 0, 0.6065, 0.25], ["Si", "8f", 0.2002, 0.0866, 0.7225], ["O", "8f", 0.1212, 0.4159, 0.1583], ["O", "8f", 0.1279, 0.2483, 0.6499], ["O", "8f", 0.1455, 0.0102, 0.948]], "relaxed_in": "r²SCAN", "starting_structure": "a measured one from the Crystallography Open Database", "slab": {"atoms": 60, "thickness_A": 19.3, "surface_cell": {"a": 5.36, "b": 6.64, "gamma": 75.2}}}, "ground_state": {"method": "r²SCAN", "program": "dft", "energy_above_hull_meV_per_atom": 0, "magnetic_order": "none"}, "run_times": {"this_property": ["The learned potential PET-OMat, first guess at the structure, which DFT may not use (20 atoms): 11 s on 4 vCPUs (AMD EPYC).", "The learned potential PET-OMat, screening and relaxations of candidate slabs, 3 runs (at most 128 atoms): from 4.1 min (1 face) to 13 min (15 faces) on 16 vCPUs, summing to 22 min.", "r²SCAN relaxation in a fixed cell (40 atoms, 9 k-points, cell with vacuum, 6 steps): 4 s on one H100 GPU.", "r²SCAN relaxation in a fixed cell, 5 runs (cell with vacuum): from 24 s (60 atoms, 6 k-points, 7 steps) to 42 s (80 atoms, 9 k-points, 8 steps) on 16 vCPUs (Intel Xeon), summing to 2.7 min.", "r²SCAN single point, 7 runs (cell with vacuum): from 18 s (60 atoms, 6 k-points) to 49 s (80 atoms, 16 k-points) on 16 vCPUs (Intel Xeon), summing to 3.8 min.", "r²SCAN single point, 4 runs: from 11 s (20 atoms, 4×4×4 k-mesh) to 59 s (40 atoms, 6 k-points, cell with vacuum) on 4 vCPUs (Intel Xeon), summing to 1.9 min.", "r²SCAN single point with band energies, 3 runs (cell with vacuum): from 46 s (60 atoms, 16 k-points, bands at 29 k-points) to 82 s (80 atoms, 16 k-points, bands at 20 k-points) on 16 vCPUs (Intel Xeon), summing to 3.2 min.", "r²SCAN single point with band energies, 2 runs (20 atoms, bands at 1 k-point): 8 s (30 k-points) and 9 s (36 k-points) on 4 vCPUs (Intel Xeon).", "HSE06 single point with band energies (20 atoms, 30 k-points, bands at 5 k-points): 32 s on 16 vCPUs (Intel Xeon).", "HSE06 single point, 2 runs (6 k-points, cell with vacuum): 62 s (40 atoms) and 2.9 min (60 atoms) on 16 vCPUs (Intel Xeon).", "Together these used 9.9 vCPU-hours and 4 s of an H100.", "These runs were for 3 cuts of its faces together."]}}